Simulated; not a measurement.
{"step": "Ir(CH2CHCH2)3* + H* → Ir(CH2CHCH2)2* + CH3CHCH2*", "face": "Ir(111)", "about": "Part of a network of reactions for the thermal atomic layer deposition of Ir on itself. The slab was cut from the crystal at rev-vdW-DF2's lattice (a = 3.859 Å), and is 11.1 Å thick, with its lowest 67% of atoms held. In rev-vdW-DF2's tests of this slab with Cl, CO and an adatom, a finer k-mesh than the energies' moved an energy of adsorption by up to 0.02 eV (1.0%), a wider cell (where the site was the same) by 0.05 eV (2.3%), and more held layers by 0.06 eV (2.9%), where the percentages are of those energies' mean size.", "method": "Plane-wave PAW DFT in our DFT code. rev-vdW-DF2 made the structures and vibrations, from starts that learned potentials proposed, and r²SCAN+rVV10, optB88-vdW and RPBE are single points on those structures. optB88-vdW is close kin to rev-vdW-DF2, so their agreement shows little, and RPBE has no dispersion, so it binds large fragments too weakly. A star marks what is adsorbed. Each fragment is alone in its cell on a clean face, where a film that grows is crowded and rough. Energies are electronic, with no zero-point energy unless they say so. The slab is Ir150, with its lowest 100 atoms held, in a cell of 1.61 nm² by 32.5 Å, with a dipole correction. Its k-mesh is 2×2 shifted for structures and 3×3 shifted for energies, which are extrapolated from a Gaussian smearing of 0.2 eV. Each energy had a search for lower electronic states. rev-vdW-DF2's also tested for a magnet, and the other methods have spin only where it found one. Wavenumbers are with the slab held still, so by the reduced mass the stretch of a bond to one of its atoms is too low, by up to about half where that atom is much the lighter. Reactants and products are each at their lowest found, and apart, from runs that aren't among those timed here. For a metal complex that any cycle doses, a whole silane, H2, O2, O3 and N2O, that is only among the forms in which it lands from the gas. Atoms count as bonded within 1.22 times the sum of their covalent radii plus 0.1 Å, and hollows of different stacking aren't told apart.", "search": "The learned potential PET-MAD began 64 scans, and refined the lowest. Another learned potential climbed from 32 copies of the lowest tops. DFT tried 4 of the lowest paths, and a lower one may exist. Moves between sites and conformers are taken to be faster than the step. One calculator jumped between all these structures, which is the likely cause of any warning on its trajectory's energy.", "known_errors": ["Against 15 barriers of small molecules on Ru, Rh, Ir and NiAl, derived from measurements (three are those of functionals that match molecular beams, one of them RPBE), the mean absolute error was 0.41 eV (46% of the mean size) in rev-vdW-DF2, 0.50 (55%) in r²SCAN+rVV10, 0.35 (39%) in optB88-vdW and 0.16 (18%) in RPBE. On average rev-vdW-DF2 put the 7 from the gas 0.56 eV (77%) too low, the 5 splittings on the surface 0.29 eV (31%) too low and the 3 recombinations 0.28 eV (22%) too high. In rev-vdW-DF2, 29 differences between them of over 0.2 eV (0.87 on average) were 58% off, and 86% had the right sign. So rev-vdW-DF2 missed our pass mark (0.2 eV and 25%, with differences under 50% off and 85% right in sign). RPBE met it. Trends between faces are barely tested. No measured case had a halogen, a precursor or a large ligand, or was on Mo or a silicide.", "In all 26 whole reactions that were checked against tabulated enthalpies (of metal halides, carbonyls and RuO₄), all four methods put the way from the gaseous precursor to the film too far uphill, by a mean 1.6 to 1.9 eV a molecule (47% to 57% of the mean size). Their spread doesn't show this error, and how it's shared among the steps is unknown.", "A random 162 steps were searched again on PET-MAD alone, about three times as hard and from another seed. In rev-vdW-DF2 its top was over 0.1 eV lower (about 14% of a typical barrier) in 24, and that much higher in 11. Only 10 of the lower ones were converged saddles that lead to the products, and those were at most 0.5 eV lower.", "As a test of the program alone, VASP made r²SCAN+rVV10 single points on the same structures for 1099 steps of smaller fragments without spin. Its barriers differed from our DFT code's by a mean 0.004 eV (0.6% of their mean size), and by at most 0.03."], "outcome": "On the lowest proposed path DFT couldn't converge this step's saddle, so the barrier is only an estimate, which may be too high or too low. The top is no stationary point: DFT relaxed it with its reacting coordinates held where PET-MAD's path was highest, and with springs on any other bond within the adsorbate that was about to part. Its distances from the slab were held too, as a first relaxation slid away from that point or was otherwise unsound. ", "reaction_energy_eV": {"rev-vdW-DF2": -2.67, "r²SCAN+rVV10": -2.92, "optB88-vdW": -2.62, "RPBE": -1.91, "signs": "agree"}, "in_rev-vdW-DF2": {"apart": {"Ir(CH2CHCH2)3*": "C to 1 Ir (×2)", "H*": "H to 1 Ir", "Ir(CH2CHCH2)2*": "Ir to 3 Ir; C to 1 Ir (×3)", "CH3CHCH2*": "C to 1 Ir (×2)"}, "at_the_top": {"bonds_to_the_slab_Å": {"C2–Ir(s)": [2.12], "C5–Ir(s)": [2.16], "C7–Ir(s)": [2.09], "H26–Ir(s)": [1.7, 1.88]}, "own_bonds_Å": {"C2–C5": 1.49, "C5–H6": 1.18, "C5–C7": 1.49, "Ir1–C10": 2.12, "Ir1–C13": 2.12, "C10–C13": 1.44, "Ir1–C15": 2.18, "C13–C15": 1.42, "Ir1–C18": 2.13, "Ir1–C21": 2.13, "C18–C21": 1.42, "Ir1–C23": 2.1, "C21–C23": 1.44}, "bader_charge_e": 0.17, "bader_charges_e": {"Ir1": 0.52, "C2": -0.09, "C5": -0.1, "C7": -0.1, "C10": -0.07, "C13": -0.11, "C15": -0.1, "C18": -0.15, "C21": -0.06, "C23": -0.08}, "work_function_eV": {"clean": 5.75, "with_it": 3.86}, "d_band_centre_of_the_bonded_atoms_when_clean_eV": -2.13, "largest_move_of_a_slab_atom_Å": 0.17, "wavenumbers_cm-1": "7i 18 31 37 54 66 91 97 106 161 168 203 222 343 366 394 407 425 443 452 465 523 546 577 606 715 725 744 772 773 775 793 862 891 892 895 909 923 931 958 959 974 985 1003 1012 1019 1041 1091 1138 1151 1161 1200 1203 1205 1358 1365 1387 1415 1442 1445 1447 1451 1538 2072 2910 2915 2918 2975 2982 2988 2997 2998 3002 3073 3085 3087 3089 3111"}}, "notes": ["Ir(CH2CHCH2)3* is taken as it lands from the gas, with no full bond from its Ir to the slab. A form with one may be much lower, and may be the one in which it lands on another face.", "Whatever has over nine atoms other than H is in a wider cell than the rest. Each energy is taken against its own cell's clean slab."], "run_times": ["a search for a fragment's poses with the learned potential PET-MAD (175 atoms): 2,022 s on 16 vCPUs (AMD EPYC).", "a search for a step's saddles with the learned potential PET-MAD (176 atoms): 10,786 s on 16 vCPUs (AMD EPYC).", "rev-vdW-DF2 search for a saddle and its ends in our DFT code, with the learned potential PET-MAD choosing the steps (176 atoms): 14,025 s on 16 vCPUs (AMD EPYC).", "rev-vdW-DF2 relaxation of a slab in our DFT code (150 atoms): 177 s on 16 vCPUs (AMD EPYC).", "a run of our DFT code that needed more memory, 2 runs (150 to 176 atoms): 257 to 285 s each on 16 vCPUs (AMD EPYC).", "rev-vdW-DF2 single point on a slab in our DFT code, with a search for lower electronic states, 2 runs (150 to 176 atoms): 808 to 979 s each on 32 vCPUs (AMD EPYC).", "r²SCAN+rVV10 single point on a slab in our DFT code, with a search for lower electronic states, 2 runs (150 to 176 atoms): 796 to 799 s each on 16 vCPUs (AMD EPYC).", "optB88-vdW single point on a slab in our DFT code, with a search for lower electronic states, 2 runs (150 to 176 atoms): 234 to 358 s each on 16 vCPUs (AMD EPYC).", "RPBE single point on a slab in our DFT code, with a search for lower electronic states, 2 runs (150 to 176 atoms): 158 to 223 s each on 16 vCPUs (AMD EPYC).", "rev-vdW-DF2 single point on a slab in our DFT code, with a search for lower electronic states (150 atoms): 92 s on 16 vCPUs (AMD EPYC).", "searches for saddles and their ends with a learned potential, and not DFT (176 atoms): 18 s on one shared H100.", "rev-vdW-DF2 relaxation of a held top in our DFT code, with the learned potential PET-MAD choosing the steps (176 atoms): 258 s on 16 vCPUs (AMD EPYC).", "rev-vdW-DF2 force constants of an adsorbate by finite differences in our DFT code, 5 runs (176 atoms): 1,825 to 2,769 s each on 16 vCPUs (AMD EPYC, Intel Xeon)."]}